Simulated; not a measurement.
{"formula": "BeO", "space_group": "P6_3mc", "property": "the elastic constants, and the bulk, shear and Young's moduli", "method": {"name": "small strains, starting from the crystal as relaxed in PBE+D3", "program": "our DFT code", "run_in": "PBE+D3", "as_run": ["Our DFT code strained the relaxed crystal, in PBE+D3."], "in_general": "The cell is strained slightly along each independent direction, its atoms are relaxed, and the elastic constants are read from the stresses, in the ground state's own method and magnetic order. The moduli are Hill's means for a dense polycrystal at 0 K. They say how a perfect crystal gives at first, and nothing of when it yields or breaks. Our DFT code, VASP or ABINIT gives the forces and stresses, and our own scripts fit the constants to them. Outside our DFT code they also relax the atoms, and they correct VASP's stress for its cutoff."}, "notes": ["Our DFT code strained the relaxed crystal, in PBE+D3."], "structure": {"cell": {"a": 2.69, "c": 4.37}, "sites": [["Be", "2b", "1/3", "2/3", 0], ["O", "2b", "1/3", "2/3", 0.3777]], "relaxed_in": "PBE+D3", "starting_structure": "a measured one from the Crystallography Open Database"}, "values": {"bulk_modulus_in_GPa": 218, "shear_modulus_in_GPa": 159, "Young's_modulus_in_GPa": 383}, "notes_on_the_results": {"notes": ["Elastic constants in GPa (atoms relaxed under strains of about 1%, x along a and y in the plane of a and b): C₁₁ = 443, C₁₂ = 124, C₁₃ = 86.3, C₃₃ = 482, C₄₄ = 141.", "A polycrystal, by Hill's mean: bulk modulus 218 GPa, shear modulus 159 GPa, Young's modulus 383 GPa, Poisson's ratio 0.21."]}, "run_times": {"this_calculation": ["Our DFT code, PBE+D3 relaxation in a fixed cell for the elastic constants, 4 runs (4 atoms, 847 k-points): from 1 s (3 steps) to 22 s (4 steps) on 4 vCPUs, summing to 29 s."]}}